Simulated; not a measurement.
{"formula": "Ag4SeS", "space_group": "I4_1md", "property": "electric field gradients and quadrupole couplings", "method": {"name": "r²SCAN+rVV10", "program": "dft", "known_error": "In our tests on 74 crystals, 83 quadrupole couplings of various elements lay typically 10% from the measured ones, and within 25% four times in five, though small ones can be far off."}, "notes": ["The gradients are for atoms at rest. Vzz is the tensor's principal value of largest size. A coupling is the size of eQVzz/h, for the isotope's tabulated quadrupole moment Q (Stone, IAEA, INDC(NDS)-0833, 2021). A site's number counts its element's sites in the structure's order.", "The remaining notes are on the crystal's structure and ground state.", "r²SCAN+rVV10 puts Cu's and Ag's filled d levels too high, so such a compound's gap is typically 0.6 to 1.1 eV too narrow, and can close."], "caution": "The crystal's structure or ground state is in some doubt; see the notes after the results.", "values": {"sites": {"Ag1": {"Vzz_1e21_V_per_m2": -17.0, "asymmetry": 0.1}, "Ag2": {"Vzz_1e21_V_per_m2": -15.9, "asymmetry": 0.15}, "Se": {"Vzz_1e21_V_per_m2": 13.7, "asymmetry": 0.01}, "S": {"Vzz_1e21_V_per_m2": 8.07, "asymmetry": 0.1, "Vzz_axis": "along c", "isotope": "33S", "quadrupole_coupling_size_MHz": 13.5, "highest_NQR_line_MHz": 6.78}}}, "structure": {"cell": {"a": 5.972, "c": 15.477}, "sites": [["Ag", "8b", 0, 0.2519, 0], ["Ag", "8b", 0, 0.2479, 0.4261], ["Se", "4a", 0, 0, 0.8753], ["S", "4a", 0, 0, 0.3009]], "relaxed_in": "r²SCAN+rVV10", "starting_structure": "a calculated one from the Alexandria database"}, "ground_state": {"method": "r²SCAN+rVV10", "program": "dft", "energy_above_hull_meV_per_atom": 125, "magnetic_order": "none"}, "notes_on_the_results": {"notes": ["By Löwdin's projections, S's p orbital along the axis of Vzz holds 1.53 electrons, and the two across it 1.72 each on average. These counts move charge from anions to cations, so they compare only between sites with like neighbours, and to about 0.03 electron. In our tests an imbalance of under 0.2 electron followed the gradient poorly.", "The remaining notes are on the crystal's structure and ground state.", "The crystal's relaxation moved far from the starting structure.", "Another structure of this formula, one from OQMD in space group P2, lies 88 meV per atom below the crystal."]}, "run_times": {"this_property": ["r²SCAN+rVV10 single point with electric field gradients (12 atoms, 147 k-points): 37 s on 4 vCPUs (AMD EPYC).", "r²SCAN+rVV10 single point (12 atoms, 147 k-points): 44 s on 4 vCPUs (AMD EPYC).", "Together these used 5.4 vCPU-minutes."]}}